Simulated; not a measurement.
{"material": "amorphous Ca₀.₇Ga₀.₃O₀.₉₉N₀.₁₁ on Ge", "family": "amorphous insulators on silicon, germanium and other cubic channels", "design": {"channel": "Ge", "host": "Ca", "guest": "Ga", "share": 0.3, "nitrogen": 0.1}, "what": "one periodic stack of amorphous Ca₀.₇Ga₀.₃O₀.₉₉N₀.₁₁ and Ge(001), with two interfaces", "formula": "Ca49Ga21Ge88N9O83", "method": "A stack is periodic, with two abrupt interfaces on Ge(001), and has no native oxide, interlayer, hydrogen or fixed charge. The insulator has just enough extra anions to take the electrons of the faces' cut bonds. The insulator was melted and quenched between the faces by the learned potential PET-MAD, with every mass set to 25 u, under restraints that keep the channel whole, its back bonds free of anions, the anions apart and the film unpolarised. Then r²SCAN relaxed it for up to about eight steps at one k-point, with the channel's inner planes held, and lined up the two sides by the potentials at their atoms. The insulator's edges are medians over 6 cells of the glass alone, which PET-MAD quenched and r²SCAN relaxed. They are from PBE0 with 1/ε∞ of exact exchange, in one snapshot of PET-MAD's zero-point and 300 K vibrations. The channel's edges are HSE06's at r²SCAN's lattice, with the valence edge raised as spin–orbit coupling raises r²SCAN's. The code is our DFT code, but for the channel's lattice and spin–orbit shift and the glass's ε∞, which are VASP's.", "check_against_measurements": {"summary": "This method failed its check, against internal photoemission from one group on 12 channels and photoemission from seven groups on silicon. Between channels, a change in the insulator's conduction edge over the channel's valence edge was 0.68 eV off (root mean square), where 0.5 was allowed and predicting no change gives 0.70. A change of insulator was 0.69 eV off for electrons, against 0.64, and 0.87 for holes, against 0.92. Without silica, both were about twice as far off as predicting no change. Against internal photoemission, the conduction edges of insulators other than silica lay 0.5 eV too low on silicon, on average, and 0.5 eV too high on germanium. Barriers for holes were 0.7 eV too high on average, and Al₂O₃'s and HfO₂'s on silicon 0.9 to 2.3 eV too high. Nine of the alloy channels weren't compared, SiGe among them. The channel's gap, which the barrier for electrons subtracts, is unchecked, as are the density, the permittivity and the bonds.", "properties": {}}, "caveats": ["The potential feels no long-range field, and it sets where the ions near the interface end up, and so the interface's dipole. Melting eight pairs again in r²SCAN moved their mean barriers by up to 0.7 eV, and the standard errors leave that out.", "A stack has a gap if r²SCAN gives it over 0.3 eV at its one k-point. The others are averaged in, and the mean is unsound if they are the majority.", "By our own rule, a cell is partly crystallised if its cations' strongest Bragg peak is over half a perfect crystal's. Glassy ones have 0.15 to 0.4 of it, and some lie between.", "The hybrid's gaps of these glasses can miss those of real films by about 2 eV either way. Silica's is 9.9 eV against a measured 8.9 (Afanas'ev and Stesmans, 2000)."], "this_stack": {"electron_barrier_ev": 2.018, "hole_barrier_ev": 1.698, "r2scan_gap_at_one_k_point_ev": 0.114}, "mean_of_all_stacks": {"electron_barrier_ev": 1.642, "hole_barrier_ev": 2.074, "percent_with_a_gap": 80.0}, "partly_crystallised": false, "strongest_bragg_peak_of_the_cations": 0.178, "mean_atom_of_the_channel_faces": {"bonds_to_insulator_anions": 2.0, "bonds_to_insulator_cations": 0.125, "bonds_along_the_face": 0.0, "share_with_under_four_bonds": 0.062}, "largest_force_left_ev_angstrom": 0.221, "quench_ps": 13.8, "structure_from_learned_potential": {"lattice_angstrom": [[11.361, 0.0, 0.0], [0.0, 11.361, 0.0], [0.0, 0.0, 35.201]], "sites_fractional": [["Ge", 0.9843, 0.9666, 0.3993], ["Ge", 0.2759, 0.2467, 0.4078], ["Ge", 0.9708, 0.4835, 0.4079], ["Ge", 0.2584, 0.7565, 0.4127], ["Ge", 0.473, 0.9769, 0.403], ["Ge", 0.7636, 0.2759, 0.4119], ["Ge", 0.473, 0.4763, 0.4097], ["Ge", 0.7704, 0.7644, 0.4004], ["Ge", 0.1263, 0.3719, 0.3698], ["Ge", 0.3785, 0.1227, 0.3618], ["Ge", 0.1421, 0.8674, 0.3628], ["Ge", 0.3674, 0.6248, 0.3681], ["Ge", 0.6246, 0.3784, 0.3676], ["Ge", 0.8632, 0.1222, 0.3671], ["Ge", 0.6208, 0.8713, 0.3625], ["Ge", 0.8775, 0.6194, 0.36], ["Ge", 0.9993, 0.247, 0.3267], ["Ge", 0.2512, 0.0018, 0.3222], ["Ge", 0.0057, 0.7495, 0.3228], ["Ge", 0.2467, 0.4971, 0.3259], ["Ge", 0.5055, 0.2525, 0.3244], ["Ge", 0.7458, 0.0003, 0.3234], ["Ge", 0.4965, 0.7426, 0.3241], ["Ge", 0.7463, 0.4968, 0.3232], ["Ge", 0.125, 0.125, 0.2824], ["Ge", 0.375, 0.375, 0.2824], ["Ge", 0.125, 0.625, 0.2824], ["Ge", 0.375, 0.875, 0.2824], ["Ge", 0.625, 0.125, 0.2824], ["Ge", 0.875, 0.375, 0.2824], ["Ge", 0.625, 0.625, 0.2824], ["Ge", 0.875, 0.875, 0.2824], ["Ge", 0.0, 0.0, 0.2421], ["Ge", 0.25, 0.25, 0.2421], ["Ge", 0.0, 0.5, 0.2421], ["Ge", 0.25, 0.75, 0.2421], ["Ge", 0.5, 0.0, 0.2421], ["Ge", 0.75, 0.25, 0.2421], ["Ge", 0.5, 0.5, 0.2421], ["Ge", 0.75, 0.75, 0.2421], ["Ge", 0.125, 0.375, 0.2017], ["Ge", 0.375, 0.125, 0.2017], ["Ge", 0.125, 0.875, 0.2017], ["Ge", 0.375, 0.625, 0.2017], ["Ge", 0.625, 0.375, 0.2017], ["Ge", 0.875, 0.125, 0.2017], ["Ge", 0.625, 0.875, 0.2017], ["Ge", 0.875, 0.625, 0.2017], ["Ge", 0.0, 0.25, 0.1614], ["Ge", 0.25, 0.0, 0.1614], ["Ge", 0.0, 0.75, 0.1614], ["Ge", 0.25, 0.5, 0.1614], ["Ge", 0.5, 0.25, 0.1614], ["Ge", 0.75, 0.0, 0.1614], ["Ge", 0.5, 0.75, 0.1614], ["Ge", 0.75, 0.5, 0.1614], ["Ge", 0.125, 0.125, 0.121], ["Ge", 0.375, 0.375, 0.121], ["Ge", 0.125, 0.625, 0.121], ["Ge", 0.375, 0.875, 0.121], ["Ge", 0.625, 0.125, 0.121], ["Ge", 0.875, 0.375, 0.121], ["Ge", 0.625, 0.625, 0.121], ["Ge", 0.875, 0.875, 0.121], ["Ge", 0.9987, 0.0027, 0.0781], ["Ge", 0.2529, 0.252, 0.0793], ["Ge", 0.0035, 0.5038, 0.0804], ["Ge", 0.2525, 0.7486, 0.0827], ["Ge", 0.5027, 0.0015, 0.0801], ["Ge", 0.7544, 0.2467, 0.0792], ["Ge", 0.503, 0.4981, 0.0784], ["Ge", 0.7517, 0.7524, 0.0792], ["Ge", 0.138, 0.3908, 0.0395], ["Ge", 0.391, 0.1376, 0.0394], ["Ge", 0.1372, 0.8758, 0.0426], ["Ge", 0.3806, 0.6371, 0.0408], ["Ge", 0.6353, 0.3739, 0.0382], ["Ge", 0.8744, 0.1259, 0.0343], ["Ge", 0.6325, 0.8835, 0.0386], ["Ge", 0.8918, 0.6406, 0.04], ["Ge", 0.9979, 0.2809, 0.0009], ["Ge", 0.2831, 0.9839, 0.0061], ["Ge", 0.0319, 0.7533, 0.9969], ["Ge", 0.2412, 0.5447, 0.9976], ["Ge", 0.5353, 0.2346, 0.9937], ["Ge", 0.7188, 0.0217, 0.9912], ["Ge", 0.4917, 0.7727, 0.9992], ["Ge", 0.7864, 0.4925, 0.0041], ["Ca", 0.2545, 0.1754, 0.5219], ["O", 0.6308, 0.4474, 0.5218], ["Ga", 0.7788, 0.5319, 0.784], ["O", 0.7207, 0.641, 0.4294], ["O", 0.083, 0.2126, 0.8225], ["O", 0.3836, 0.3647, 0.8222], ["Ca", 0.1129, 0.3264, 0.6521], ["O", 0.3521, 0.1374, 0.9117], ["Ca", 0.4615, 0.6027, 0.512], ["N", 0.5383, 0.7864, 0.4936], ["O", 0.5456, 0.0579, 0.7116], ["Ca", 0.6067, 0.8151, 0.8426], ["Ca", 0.8619, 0.4123, 0.917], ["O", 0.9308, 0.477, 0.5324], ["Ga", 0.2828, 0.8118, 0.8518], ["O", 0.5282, 0.9193, 0.5724], ["O", 0.7126, 0.6671, 0.8755], ["Ca", 0.422, 0.5595, 0.8144], ["O", 0.7663, 0.6127, 0.7374], ["Ca", 0.0829, 0.6473, 0.6617], ["Ca", 0.5391, 0.7553, 0.6112], ["Ca", 0.9258, 0.8449, 0.6298], ["Ca", 0.075, 0.2267, 0.8886], ["Ca", 0.8156, 0.0008, 0.7955], ["Ca", 0.8538, 0.6387, 0.5654], ["Ca", 0.4117, 0.5062, 0.6519], ["Ga", 0.869, 0.6781, 0.8554], ["Ca", 0.5809, 0.5113, 0.7223], ["Ga", 0.7181, 0.2608, 0.7763], ["O", 0.7405, 0.5056, 0.6037], ["O", 0.5913, 0.0026, 0.8739], ["N", 0.3588, 0.8831, 0.4272], ["Ca", 0.0243, 0.5479, 0.7533], ["O", 0.5676, 0.1254, 0.6321], ["O", 0.2471, 0.9968, 0.7426], ["Ca", 0.5536, 0.4994, 0.9445], ["O", 0.566, 0.3114, 0.7599], ["O", 0.3822, 0.4866, 0.7184], ["Ga", 0.6231, 0.5146, 0.5687], ["Ga", 0.4778, 0.0305, 0.6644], ["O", 0.4641, 0.7508, 0.7418], ["O", 0.0055, 0.0134, 0.4474], ["O", 0.7975, 0.6864, 0.5029], ["Ca", 0.9457, 0.2952, 0.5574], ["O", 0.2626, 0.5427, 0.5364], ["Ca", 0.7009, 0.1756, 0.894], ["Ga", 0.4265, 0.2626, 0.7846], ["Ca", 0.798, 0.4914, 0.4843], ["N", 0.4403, 0.8723, 0.6608], ["Ca", 0.2708, 0.2833, 0.9515], ["O", 0.8591, 0.0253, 0.6471], ["Ga", 0.5341, 0.7782, 0.6955], ["O", 0.5258, 0.03, 0.4488], ["O", 0.2799, 0.3762, 0.6145], ["Ga", 0.2509, 0.4099, 0.7375], ["N", 0.3012, 0.2546, 0.7481], ["O", 0.0919, 0.0231, 0.8987], ["O", 0.4336, 0.1099, 0.8059], ["O", 0.3409, 0.9681, 0.5107], ["O", 0.0156, 0.6845, 0.6011], ["O", 0.6034, 0.6759, 0.556], ["O", 0.4699, 0.5064, 0.5872], ["Ca", 0.0523, 0.8254, 0.8905], ["Ca", 0.9438, 0.2621, 0.7237], ["Ca", 0.1762, 0.3862, 0.8288], ["O", 0.1067, 0.7195, 0.7377], ["O", 0.8904, 0.3877, 0.9838], ["Ga", 0.2936, 0.813, 0.6434], ["Ca", 0.4904, 0.2496, 0.7035], ["O", 0.1049, 0.7944, 0.5054], ["Ca", 0.0994, 0.4717, 0.5028], ["Ga", 0.8259, 0.7658, 0.7249], ["O", 0.3946, 0.8916, 0.9829], ["O", 0.201, 0.6868, 0.8766], ["Ca", 0.2926, 0.666, 0.7284], ["O", 0.2324, 0.3602, 0.8936], ["N", 0.9006, 0.8906, 0.7494], ["O", 0.9045, 0.617, 0.8078], ["O", 0.4706, 0.3226, 0.9579], ["N", 0.8388, 0.3822, 0.7739], ["Ca", 0.1621, 0.7127, 0.5592], ["O", 0.1788, 0.8921, 0.824], ["Ga", 0.636, 0.5223, 0.8637], ["Ca", 0.3739, 0.6781, 0.9104], ["N", 0.6168, 0.1229, 0.968], ["Ca", 0.0293, 0.2127, 0.4544], ["O", 0.6798, 0.3939, 0.8924], ["O", 0.5112, 0.5084, 0.4566], ["O", 0.3896, 0.3053, 0.5389], ["O", 0.5727, 0.3892, 0.6717], ["O", 0.4234, 0.7446, 0.8406], ["O", 0.4821, 0.5286, 0.8828], ["O", 0.9413, 0.6462, 0.9013], ["Ca", 0.7499, 0.643, 0.654], ["Ga", 0.9081, 0.1682, 0.6298], ["O", 0.2264, 0.1734, 0.4491], ["O", 0.7412, 0.8629, 0.4422], ["O", 0.2043, 0.0397, 0.9675], ["O", 0.6238, 0.9421, 0.7957], ["O", 0.7741, 0.9454, 0.9516], ["Ga", 0.6267, 0.8332, 0.5387], ["Ga", 0.2483, 0.1349, 0.7148], ["Ca", 0.4183, 0.3205, 0.8818], ["Ca", 0.8973, 0.2923, 0.8323], ["Ca", 0.2161, 0.0783, 0.8026], ["O", 0.0516, 0.1959, 0.6063], ["O", 0.012, 0.5572, 0.4503], ["Ca", 0.0244, 0.7942, 0.7939], ["O", 0.3097, 0.8125, 0.5887], ["O", 0.7996, 0.1476, 0.747], ["O", 0.0829, 0.2695, 0.511], ["Ca", 0.1767, 0.0635, 0.6316], ["O", 0.0693, 0.245, 0.9583], ["O", 0.6905, 0.8233, 0.6984], ["Ga", 0.6788, 0.7365, 0.4707], ["O", 0.3415, 0.1369, 0.6675], ["O", 0.5561, 0.6399, 0.6678], ["Ca", 0.7166, 0.0305, 0.4729], ["O", 0.6973, 0.2303, 0.4556], ["O", 0.1045, 0.1553, 0.6911], ["Ga", 0.5856, 0.074, 0.8255], ["O", 0.1217, 0.6338, 0.9783], ["N", 0.8865, 0.3625, 0.4303], ["Ca", 0.9582, 0.7475, 0.4693], ["O", 0.3239, 0.8855, 0.9002], ["O", 0.7417, 0.5528, 0.9604], ["Ga", 0.3331, 0.434, 0.5678], ["O", 0.2119, 0.5115, 0.7786], ["O", 0.3073, 0.5159, 0.9535], ["Ga", 0.2417, 0.0194, 0.9154], ["O", 0.9839, 0.8283, 0.9567], ["O", 0.8823, 0.2028, 0.9047], ["O", 0.0013, 0.4117, 0.8712], ["Ca", 0.747, 0.0131, 0.7041], ["O", 0.5289, 0.7109, 0.9548], ["Ca", 0.0796, 0.9059, 0.7145], ["O", 0.3005, 0.0785, 0.5802], ["Ca", 0.1177, 0.5333, 0.9059], ["Ca", 0.5277, 0.3242, 0.4861], ["O", 0.9012, 0.8362, 0.8465], ["O", 0.1434, 0.8773, 0.6526], ["O", 0.9265, 0.8191, 0.406], ["Ca", 0.7936, 0.7384, 0.9364], ["O", 0.9129, 0.7215, 0.6805], ["O", 0.8008, 0.2015, 0.5904], ["Ca", 0.4583, 0.9493, 0.7576], ["Ca", 0.7042, 0.0192, 0.5946], ["Ca", 0.4146, 0.2195, 0.6044], ["O", 0.279, 0.6612, 0.6611], ["O", 0.1133, 0.4369, 0.7068], ["Ga", 0.3708, 0.9432, 0.5634], ["Ca", 0.1808, 0.9332, 0.4709], ["N", 0.71, 0.1838, 0.8252], ["O", 0.7459, 0.7921, 0.6091], ["O", 0.6329, 0.5475, 0.8111], ["Ga", 0.4455, 0.9044, 0.4747], ["O", 0.8966, 0.2978, 0.6625], ["Ca", 0.7137, 0.3284, 0.6341], ["Ca", 0.9584, 0.0519, 0.9441], ["O", 0.7286, 0.955, 0.5308], ["O", 0.3875, 0.3452, 0.4261], ["Ca", 0.4888, 0.9917, 0.9258]]}, "structure_after_r2scan": {"lattice_angstrom": [[11.361, 0.0, 0.0], [0.0, 11.361, 0.0], [0.0, 0.0, 35.201]], "sites_fractional": [["Ge", 0.987, 0.9656, 0.4004], ["Ge", 0.2723, 0.2576, 0.4058], ["Ge", 0.9658, 0.4847, 0.4083], ["Ge", 0.2589, 0.7514, 0.4134], ["Ge", 0.464, 0.979, 0.406], ["Ge", 0.7603, 0.2756, 0.4119], ["Ge", 0.4766, 0.4802, 0.4064], ["Ge", 0.7649, 0.7806, 0.4047], ["Ge", 0.122, 0.3776, 0.3669], ["Ge", 0.3747, 0.1235, 0.3616], ["Ge", 0.1411, 0.8645, 0.3638], ["Ge", 0.3675, 0.6266, 0.3667], ["Ge", 0.6254, 0.3765, 0.3663], ["Ge", 0.8643, 0.1203, 0.368], ["Ge", 0.6161, 0.8759, 0.3627], ["Ge", 0.8761, 0.621, 0.3601], ["Ge", 0.9971, 0.2464, 0.3263], ["Ge", 0.2485, 0.9984, 0.3226], ["Ge", 0.0047, 0.7503, 0.323], ["Ge", 0.248, 0.4996, 0.3245], ["Ge", 0.5041, 0.251, 0.3239], ["Ge", 0.746, 0.0002, 0.3237], ["Ge", 0.4962, 0.743, 0.324], ["Ge", 0.7468, 0.4979, 0.3231], ["Ge", 0.125, 0.125, 0.2824], ["Ge", 0.375, 0.375, 0.2824], ["Ge", 0.125, 0.625, 0.2824], ["Ge", 0.375, 0.875, 0.2824], ["Ge", 0.625, 0.125, 0.2824], ["Ge", 0.875, 0.375, 0.2824], ["Ge", 0.625, 0.625, 0.2824], ["Ge", 0.875, 0.875, 0.2824], ["Ge", 0.0, 0.0, 0.2421], ["Ge", 0.25, 0.25, 0.2421], ["Ge", 0.0, 0.5, 0.2421], ["Ge", 0.25, 0.75, 0.2421], ["Ge", 0.5, 0.0, 0.2421], ["Ge", 0.75, 0.25, 0.2421], ["Ge", 0.5, 0.5, 0.2421], ["Ge", 0.75, 0.75, 0.2421], ["Ge", 0.125, 0.375, 0.2017], ["Ge", 0.375, 0.125, 0.2017], ["Ge", 0.125, 0.875, 0.2017], ["Ge", 0.375, 0.625, 0.2017], ["Ge", 0.625, 0.375, 0.2017], ["Ge", 0.875, 0.125, 0.2017], ["Ge", 0.625, 0.875, 0.2017], ["Ge", 0.875, 0.625, 0.2017], ["Ge", 0.0, 0.25, 0.1614], ["Ge", 0.25, 0.0, 0.1614], ["Ge", 0.0, 0.75, 0.1614], ["Ge", 0.25, 0.5, 0.1614], ["Ge", 0.5, 0.25, 0.1614], ["Ge", 0.75, 0.0, 0.1614], ["Ge", 0.5, 0.75, 0.1614], ["Ge", 0.75, 0.5, 0.1614], ["Ge", 0.125, 0.125, 0.121], ["Ge", 0.375, 0.375, 0.121], ["Ge", 0.125, 0.625, 0.121], ["Ge", 0.375, 0.875, 0.121], ["Ge", 0.625, 0.125, 0.121], ["Ge", 0.875, 0.375, 0.121], ["Ge", 0.625, 0.625, 0.121], ["Ge", 0.875, 0.875, 0.121], ["Ge", 0.9952, 0.0036, 0.0788], ["Ge", 0.2502, 0.2537, 0.0794], ["Ge", 0.0006, 0.5057, 0.0808], ["Ge", 0.2497, 0.7495, 0.0834], ["Ge", 0.4978, 0.0037, 0.0798], ["Ge", 0.7514, 0.2483, 0.0795], ["Ge", 0.5007, 0.4988, 0.0789], ["Ge", 0.7486, 0.754, 0.0795], ["Ge", 0.1317, 0.3902, 0.0396], ["Ge", 0.3801, 0.1354, 0.038], ["Ge", 0.1281, 0.8721, 0.0436], ["Ge", 0.3751, 0.6361, 0.0412], ["Ge", 0.6282, 0.3719, 0.0381], ["Ge", 0.8677, 0.1249, 0.0344], ["Ge", 0.6253, 0.8828, 0.0384], ["Ge", 0.8847, 0.6391, 0.04], ["Ge", 0.9901, 0.2807, 0.0014], ["Ge", 0.267, 0.9802, 0.0056], ["Ge", 0.0229, 0.7516, 0.9971], ["Ge", 0.2332, 0.5462, 0.9984], ["Ge", 0.5243, 0.2349, 0.9936], ["Ge", 0.708, 0.0217, 0.9909], ["Ge", 0.4811, 0.7741, 0.9993], ["Ge", 0.7788, 0.491, 0.0042], ["Ca", 0.2383, 0.1704, 0.5209], ["O", 0.6088, 0.4514, 0.5212], ["Ga", 0.751, 0.5355, 0.7821], ["O", 0.7355, 0.6532, 0.4336], ["O", 0.0604, 0.2172, 0.823], ["O", 0.3599, 0.3737, 0.8212], ["Ca", 0.0826, 0.3249, 0.651], ["O", 0.3298, 0.1409, 0.9159], ["Ca", 0.4469, 0.6045, 0.508], ["N", 0.5344, 0.7893, 0.4978], ["O", 0.5101, 0.0506, 0.7139], ["Ca", 0.5844, 0.8225, 0.8443], ["Ca", 0.8405, 0.4082, 0.9173], ["O", 0.9152, 0.4682, 0.5301], ["Ga", 0.2621, 0.813, 0.8515], ["O", 0.5069, 0.9191, 0.5747], ["O", 0.6901, 0.6695, 0.8753], ["Ca", 0.4018, 0.568, 0.8108], ["O", 0.7337, 0.6168, 0.7357], ["Ca", 0.0435, 0.648, 0.6642], ["Ca", 0.4809, 0.7574, 0.6109], ["Ca", 0.9023, 0.8488, 0.6226], ["Ca", 0.0565, 0.2307, 0.8894], ["Ca", 0.7829, 0.0038, 0.7927], ["Ca", 0.8441, 0.6186, 0.5657], ["Ca", 0.3775, 0.4998, 0.6521], ["Ga", 0.8421, 0.6844, 0.8534], ["Ca", 0.5504, 0.5125, 0.7206], ["Ga", 0.6922, 0.2652, 0.7757], ["O", 0.7182, 0.5085, 0.6032], ["O", 0.5685, 0.0095, 0.8745], ["N", 0.3579, 0.879, 0.429], ["Ca", 0.9941, 0.5408, 0.7537], ["O", 0.5408, 0.1223, 0.6361], ["O", 0.2108, 0.9964, 0.7434], ["Ca", 0.5403, 0.5008, 0.944], ["O", 0.5387, 0.3139, 0.7602], ["O", 0.3496, 0.489, 0.7177], ["Ga", 0.5944, 0.5099, 0.5697], ["Ga", 0.4429, 0.0278, 0.6663], ["O", 0.4318, 0.7452, 0.742], ["O", 0.0149, 0.0109, 0.4479], ["O", 0.781, 0.6847, 0.508], ["Ca", 0.9242, 0.2854, 0.5552], ["O", 0.254, 0.5418, 0.5363], ["Ca", 0.6847, 0.1746, 0.8938], ["Ga", 0.3984, 0.2657, 0.7847], ["Ca", 0.7738, 0.488, 0.4842], ["N", 0.3977, 0.8719, 0.6628], ["Ca", 0.2583, 0.298, 0.9513], ["O", 0.8271, 0.0226, 0.6445], ["Ga", 0.4969, 0.7766, 0.6952], ["O", 0.5139, 0.0347, 0.4514], ["O", 0.2453, 0.3715, 0.6114], ["Ga", 0.2211, 0.4087, 0.7372], ["N", 0.2734, 0.2545, 0.7482], ["O", 0.0745, 0.027, 0.897], ["O", 0.4043, 0.1154, 0.8081], ["O", 0.3246, 0.9649, 0.5115], ["O", 0.9939, 0.6793, 0.6013], ["O", 0.5491, 0.6642, 0.5603], ["O", 0.4583, 0.4535, 0.5922], ["Ca", 0.0303, 0.833, 0.8848], ["Ca", 0.915, 0.2627, 0.7222], ["Ca", 0.1547, 0.3913, 0.829], ["O", 0.0661, 0.7159, 0.7322], ["O", 0.886, 0.3897, 0.9835], ["Ga", 0.2529, 0.8142, 0.644], ["Ca", 0.4661, 0.2446, 0.7044], ["O", 0.0858, 0.7782, 0.508], ["Ca", 0.0892, 0.4645, 0.503], ["Ga", 0.7905, 0.7684, 0.7206], ["O", 0.3825, 0.8913, 0.9832], ["O", 0.1846, 0.6894, 0.8776], ["Ca", 0.2569, 0.6653, 0.7271], ["O", 0.2133, 0.3673, 0.8935], ["N", 0.8641, 0.8928, 0.7456], ["O", 0.877, 0.6208, 0.8061], ["O", 0.4608, 0.3238, 0.958], ["N", 0.8145, 0.3862, 0.7727], ["Ca", 0.1468, 0.7009, 0.5619], ["O", 0.1475, 0.8855, 0.8247], ["Ga", 0.6143, 0.525, 0.8628], ["Ca", 0.3559, 0.68, 0.9112], ["N", 0.605, 0.1223, 0.9681], ["Ca", 0.0226, 0.211, 0.4531], ["O", 0.6603, 0.3958, 0.8911], ["O", 0.5159, 0.5125, 0.4531], ["O", 0.3688, 0.3047, 0.5336], ["O", 0.5417, 0.387, 0.6723], ["O", 0.4022, 0.7507, 0.8376], ["O", 0.4624, 0.5323, 0.883], ["O", 0.9231, 0.6579, 0.8981], ["Ca", 0.7086, 0.6599, 0.6479], ["Ga", 0.8769, 0.1674, 0.6288], ["O", 0.2197, 0.1953, 0.4476], ["O", 0.7348, 0.8751, 0.4458], ["O", 0.176, 0.013, 0.9672], ["O", 0.5927, 0.9459, 0.7964], ["O", 0.7641, 0.945, 0.9517], ["Ga", 0.6264, 0.8228, 0.5485], ["Ga", 0.2173, 0.1346, 0.7154], ["Ca", 0.3993, 0.3272, 0.88], ["Ca", 0.8756, 0.2969, 0.8315], ["Ca", 0.1863, 0.0773, 0.8038], ["O", 0.021, 0.1914, 0.6053], ["O", 0.0146, 0.5563, 0.4496], ["Ca", 0.9906, 0.7958, 0.7894], ["O", 0.2841, 0.8166, 0.5895], ["O", 0.7663, 0.1508, 0.7445], ["O", 0.0656, 0.2623, 0.5102], ["Ca", 0.153, 0.0678, 0.6303], ["O", 0.062, 0.2389, 0.9595], ["O", 0.653, 0.8244, 0.6937], ["Ga", 0.6727, 0.7469, 0.4748], ["O", 0.3119, 0.139, 0.6685], ["O", 0.518, 0.641, 0.6654], ["Ca", 0.7005, 0.0389, 0.4774], ["O", 0.6905, 0.2366, 0.4555], ["O", 0.0741, 0.1506, 0.6907], ["Ga", 0.5587, 0.08, 0.8257], ["O", 0.1149, 0.6341, 0.9783], ["N", 0.8809, 0.366, 0.4298], ["Ca", 0.9412, 0.7344, 0.4714], ["O", 0.3087, 0.8901, 0.8986], ["O", 0.7304, 0.55, 0.9606], ["Ga", 0.3156, 0.4247, 0.5662], ["O", 0.1812, 0.5136, 0.7775], ["O", 0.3003, 0.516, 0.9547], ["Ga", 0.2225, 0.0195, 0.9158], ["O", 0.9697, 0.8236, 0.9573], ["O", 0.8652, 0.2048, 0.9072], ["O", 0.9786, 0.4145, 0.8717], ["Ca", 0.7113, 0.0158, 0.7013], ["O", 0.5167, 0.7131, 0.9548], ["Ca", 0.0414, 0.9171, 0.7108], ["O", 0.2834, 0.0836, 0.5806], ["Ca", 0.0934, 0.5412, 0.9055], ["Ca", 0.5102, 0.326, 0.4846], ["O", 0.8705, 0.8427, 0.8428], ["O", 0.1053, 0.8828, 0.6497], ["O", 0.9205, 0.8213, 0.4079], ["Ca", 0.7809, 0.7386, 0.9369], ["O", 0.8707, 0.7332, 0.6743], ["O", 0.7702, 0.208, 0.5898], ["Ca", 0.4249, 0.9431, 0.7599], ["Ca", 0.6733, 0.0292, 0.5947], ["Ca", 0.3962, 0.2264, 0.607], ["O", 0.2417, 0.6595, 0.659], ["O", 0.0816, 0.4299, 0.7069], ["Ga", 0.352, 0.9468, 0.5647], ["Ca", 0.1702, 0.9092, 0.4743], ["N", 0.6871, 0.1862, 0.8246], ["O", 0.7172, 0.7949, 0.5965], ["O", 0.6087, 0.5485, 0.8104], ["Ga", 0.4399, 0.9048, 0.4783], ["O", 0.8684, 0.2964, 0.6615], ["Ca", 0.6861, 0.3358, 0.6343], ["Ca", 0.9498, 0.0493, 0.9455], ["O", 0.7083, 0.9588, 0.5331], ["O", 0.3876, 0.3532, 0.4221], ["Ca", 0.4694, 0.9969, 0.927]]}, "definitions": "The barrier for holes is the channel's valence edge less the insulator's, and that for electrons is the insulator's conduction edge less the channel's. By our own rule, the glass's valence edge passes over one filled level for every 20 anions, which in oxides usually puts it 0.2 to 0.7 eV under the highest, and with nitrogen can put it further. Its conduction edge passes over up to as many empty levels that are spread over fewer than ten atoms.", "run_times": ["r²SCAN and HSE06 on the channel's crystal in our DFT code (8 atoms): 44 s on 16 vCPUs (Intel Xeon).", "melt, quench and vibrations of the glass with PET-MAD, 6 runs (113 atoms): 1,853 to 2,839 s each on 4 vCPUs (AMD EPYC).", "r²SCAN relaxation of the glass in our DFT code, 6 runs (113 atoms): 197 to 545 s each on 16 vCPUs (AMD EPYC).", "levels of the glass in our DFT code, once with HSE06 and twice with dielectric-dependent PBE0, 6 runs (113 atoms): 411 to 790 s each on 16 vCPUs (AMD EPYC, Intel Xeon).", "melt and quench of the insulator on the channel with PET-MAD, 10 runs (250 atoms): 606 to 1,412 s each on 16 vCPUs (AMD EPYC, Intel Xeon).", "r²SCAN relaxation of the stack in our DFT code, 10 runs (250 atoms): 272 to 870 s each on 16 vCPUs (AMD EPYC)."]}